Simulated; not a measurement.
{"formula": "Rb2Pb3O6", "space_group": "C2/m", "property": "relaxed structure and formation energy", "method": {"name": "r²SCAN", "program": "dft", "known_error": "On oxides and halides in our tests, it missed measured formation enthalpies by 0.07 eV per atom and volumes by 1% on average. Its competing phases and elements may have used any of our builds. Put on one zero, their energies agreed within 0.13 meV per atom in nine of ten, but about one magnetic run in fifty ended in another state."}, "notes": ["A learned potential took the relaxation's first steps, and DFT finished it. No distortion of lower symmetry was looked for, except any that an order of spins or orbitals brings, so the crystal may be unstable against one.", "The values with spin–orbit coupling rest on a further run, with no atom moved. All the others leave it out. In our tests on four compounds of Pb, formation energies lay 0.12 eV per atom below measured enthalpies on average without the coupling, and 0.03 below with it.", "The hull is built from a list of measured and predicted phases of these elements, in the same method. Most of those were relaxed by a learned potential and then loosely by DFT, which in a few left the potential's cell as it was.", "Without spin–orbit coupling, which lowers free atoms of Tl, Pb, Bi and Po, the cohesive energy is too high.", "A label such as Pb1 counts that element's sites, in the structure's order.", "The formation energy is relative to bcc Rb, fcc Pb and O₂ molecules.", "Our list of phases has no other structure of this formula, so none was compared.", "The gap in r²SCAN is typically 20 to 30% too narrow, by our tests."], "structure": {"cell": {"a": 5.974, "b": 10.471, "c": 6.899, "beta": 105.36}, "sites": [["Rb", "4g", 0, 0.1619, 0], ["Pb", "2c", 0, 0, 0.5], ["Pb", "4h", 0, 0.3351, 0.5], ["O", "4i", 0.3152, 0, 0.3227], ["O", "8j", 0.2349, 0.1882, 0.6767]], "relaxed_in": "r²SCAN", "before_relaxation": {"source": "a calculated one from the Alexandria database", "space_group": "C2/m", "cell": {"a": 6.064, "b": 10.616, "c": 6.995, "beta": 105.55}, "sites": [["Rb", "4g", 0, 0.1628, 0], ["Pb", "2c", 0, 0, 0.5], ["Pb", "4h", 0, 0.335, 0.5], ["O", "4i", 0.3117, 0, 0.323], ["O", "8j", 0.234, 0.1872, 0.6772]]}}, "values": {"formation_energy_eV_per_atom": -1.213, "energy_above_hull_meV_per_atom": 56, "cohesive_energy_eV_per_atom": 3.67, "band_gap_eV": 1.34, "gap_is_direct": false, "least_direct_gap_eV": 1.56, "density_g_per_cm3": 7.09, "volume_Å3_per_atom": 18.91, "magnetic_order": "none", "formation_energy_with_spin_orbit_eV_per_atom": -1.141, "band_gap_with_spin_orbit_eV": 1.35, "least_direct_gap_with_spin_orbit_eV": 1.57, "dimensions_of_bonding": 3, "is_polar": false, "nearest_neighbours_Å": {"Pb–O": 2.22, "Rb–O": 2.84}, "neighbours": {"Rb": "6 O (2 at 2.84, 2 at 2.95 and 2 at 3.03 Å)", "Pb1": "6 O (2 at 2.50 and 4 at 2.54 Å) [PbO₆ octahedron, angles 78 to 102°]", "Pb2": "6 O (2 at 2.22, 2 at 2.23 and 2 at 2.25 Å) [PbO₆ octahedron, angles 78 to 96°]", "O1": "3 Pb (2 at 2.23 and 1 at 2.50 Å, the nearest two 101° apart) and 2 Rb at 3.03 Å", "O2": "3 Pb (1 at 2.22, 1 at 2.25 and 1 at 2.54 Å, the nearest two 102° apart) and 2 Rb at 2.84 and 2.95 Å"}, "shortest_distances_of_other_pairs_Å": {"Rb–Rb": 3.39, "Pb–Pb": 3.45, "Rb–Pb": 3.84}, "lowest_mixture_of_other_formulas": [{"formula": "Rb2Pb4O7", "space_group": "P-1", "share_of_atoms": 0.394, "formation_energy_eV_per_atom": -1.27, "structure_is_from": "the Materials Project"}, {"formula": "Rb2Pb3O7", "space_group": "Pnma", "share_of_atoms": 0.364, "formation_energy_eV_per_atom": -1.226, "structure_is_by_analogy": true}, {"formula": "RbPbO2", "space_group": "P-1", "share_of_atoms": 0.242, "formation_energy_eV_per_atom": -1.331, "structure_is_by_analogy": true}], "energy_above_that_mixture_meV_per_atom": 56}, "notes_on_the_results": {"notes": ["Through its 6 O, each Pb shares edges with 6 Pb. That count leaves out Rb.", "The relaxed crystal is itself among the listed phases, one from Alexandria.", "No moments survive from a start with parallel spins.", "The band gap is indirect, from the zone-boundary point k = (0.5, 0.5, 0) to a point near k = (0, 0.37, 0). The least direct gap lies at a point near k = (0, 0.51, 0). Here k is in the reciprocal axes of the conventional cell."]}, "run_times": {"relaxation_and_ground_state": ["The learned potential PET-MAD, first guess at the structure, which DFT may not use (11 atoms): 13 s on 4 vCPUs (AMD EPYC).", "r²SCAN single point, 3 runs (11 atoms): from 10 s (30 k-points) to 27 s (200 k-points) on 4 vCPUs (Intel Xeon), summing to 53 s.", "r²SCAN relaxation (11 atoms, 48 k-points, 7 steps): 13 s on 4 vCPUs (Intel Xeon).", "r²SCAN single point with band energies (11 atoms, 48 k-points, bands at 98 k-points): 12 s on 16 vCPUs (Intel Xeon).", "r²SCAN single point with band energies, 2 runs (11 atoms, 48 k-points): 14 s (bands at 23 k-points) and 25 s (bands at 48 k-points) on 4 vCPUs (Intel Xeon).", "r²SCAN+SOC single point with band energies (11 atoms, 30 k-points, bands at 13 k-points): 10 s on 16 vCPUs (AMD EPYC).", "Together these used 14 vCPU-minutes."]}}